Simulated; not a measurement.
{"formula": "MgCl2·4H2O", "space_group": "Pbcn", "property": "band gap", "method": {"name": "HSE06, without phonons or spin–orbit coupling, but for the values that name the coupling", "program": "dft", "known_error": "In our tests on crystals of molecules or rare-gas atoms, HSE06's gap was 2 to 4.6 eV narrower than our G₀W₀'s and 3.8 narrower than one measured band gap, though 0.3 above one edge of absorption."}, "values": {"band_gap_eV": 6.96, "gap_type": "direct", "valence_top_at": "Γ", "conduction_bottom_at": "Γ", "least_direct_gap_eV": 6.96, "band_gap_with_spin_orbit_eV": 6.96}, "structure": {"cell": {"a": 6.894, "b": 8.306, "c": 10.995}, "sites": [["Mg", "4c", 0, 0.1241, 0.25], ["O", "4c", 0, 0.3708, 0.25], ["O", "4c", 0, 0.8774, 0.25], ["O", "8d", 0.2136, 0.1244, 0.1217], ["H", "8d", 0.0712, 0.1938, 0.8046], ["H", "8d", 0.07, 0.4419, 0.3053], ["H", "8d", 0.2257, 0.2166, 0.0673], ["H", "8d", 0.2291, 0.0321, 0.0678], ["Cl", "8d", 0.235, 0.3762, 0.9104]], "relaxed_in": "r²SCAN+rVV10", "starting_structure": "a measured one from the Crystallography Open Database"}, "ground_state": {"method": "r²SCAN+rVV10", "program": "dft", "energy_above_hull_meV_per_atom": 0, "band_gap_eV": 5.98, "magnetic_order": "none"}, "notes_on_the_results": {"notes": ["Spin–orbit coupling doesn't change the gap in r²SCAN on this structure, and so is taken not to change HSE06's.", "The remaining notes are on the crystal's structure and ground state.", "Its volume ends 7% smaller than in the measured structure from which it began. The calculation leaves out thermal and zero-point expansion."]}, "run_times": {"this_property": ["HSE06 single point with band energies (60 atoms, 12 k-points, bands at 7 k-points): 31 s on 16 vCPUs (AMD EPYC).", "r²SCAN single point, 2 runs (60 atoms): 8 s (24 k-points) and 12 s (72 k-points) on 16 vCPUs (AMD EPYC).", "r²SCAN single point with band energies, 3 runs (60 atoms, 24 k-points): from 8 s (bands at 5 k-points) to 21 s (bands at 54 k-points) on 16 vCPUs (AMD EPYC), summing to 37 s.", "r²SCAN+SOC single point with band energies (60 atoms, 24 k-points, with a search for the band edges over many further k-points): 30 s on 16 vCPUs (AMD EPYC).", "Together these used 31 vCPU-minutes.", "Of these, the runs added for a study of the band edges with spin–orbit coupling (methods run: r²SCAN, r²SCAN+SOC) used 23 vCPU-minutes.", "A calculation may also rest on runs that weren't added for it."]}}